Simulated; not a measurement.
{"formula": "ScHfNi2", "space_group": "Amm2", "property": "orbital make-up of the electronic states", "method": {"name": "r²SCAN, with Löwdin's projections of the states", "program": "our DFT code", "known_error": "In our tests on 61 crystals, our DFT code and VASP agreed within 0.05 eV on a centre and 1 point on a share nine times in ten, but another choice of orbitals often changes a share by 10 to 60% of itself, and typically moves a centre by 0.1 eV, or by 0.3 for an early metal's d and 0.7 for a metal's p."}, "notes": ["Our DFT code projects the states on free atoms' orbitals, made orthogonal by Löwdin's method, and our own script averages over energy, so counts and shares are approximate.", "A shell's centre is the mean energy of the middle 80% of its filled states, over all its element's atoms, and its marks are the means around their 10% and 90% points. Its count includes its share of the bonds, so a formally empty shell has one too.", "Energies are from the Fermi level, and states are counted down to −12 eV, or −17 for Sc 3d and Hf 5d. A shell may have gaps between its marks, so its centre is a mean and needn't be a level. Weight in a distant band can pull a mark far out, and the centre too.", "Densities of states are of both spins, and are converged to about 5%, except beside narrow peaks and in dips. Those at the Fermi level are averaged over about 0.1 eV, so beside a steep edge they take in its tail.", "The rest of the states lies in shells that aren't named, such as most elements' outer s, or in no orbital, as between the atoms. Most metals' empty p shells aren't projected on, so their neighbours' counts and shares take in part of that weight.", "The d shell of Sc is wide enough to take in part of the neighbours' states, so its weight in the filled states and at the Fermi level can be too high.", "These states are calculated without spin–orbit coupling, which would split Hf 5d."], "caution": "The crystal's structure or ground state is in some doubt; see the notes after the results.", "values": {"filled_shells": {"Sc 3d": {"electrons_per_atom": 1.9, "centre_eV": -2.12, "lower_mark_eV": -4.0, "upper_mark_eV": -0.4}, "Hf 5d": {"electrons_per_atom": 3.2, "centre_eV": -2.4, "lower_mark_eV": -4.1, "upper_mark_eV": -0.4}, "Ni 3d": {"electrons_per_atom": 8.8, "centre_eV": -2.26, "lower_mark_eV": -3.3, "upper_mark_eV": -1.3}}, "states_at_the_fermi_level_per_eV_per_atom": 0.57, "mean_states_per_eV_per_atom_in_ranges_from_the_fermi_level": {"−1.5 to 0 eV": 0.74, "−0.3 to 0 eV": 0.56, "0 to 0.3 eV": 0.7, "0 to 1.5 eV": 0.85}, "shares_at_the_fermi_level_percent": {"Hf 5d": 30, "Sc 3d": 26, "Ni 3d": 21, "the rest": 22}, "states_at_the_fermi_level_per_eV_per_atom_of_its_element": {"Sc 3d": 0.6, "Hf 5d": 0.69, "Ni 3d": 0.24}}, "structure": {"cell": {"a": 4.175, "b": 3.26, "c": 9.447}, "sites": [["Sc", "2a", 0, 0, 0], ["Hf", "2b", 0.5, 0, 0.2795], ["Ni", "2a", 0, 0, 0.7224], ["Ni", "2b", 0.5, 0, 0.5609]], "relaxed_in": "r²SCAN", "starting_structure": "a calculated one from the Alexandria database"}, "ground_state": {"method": "r²SCAN", "program": "our DFT code", "energy_above_hull_meV_per_atom": 15, "magnetic_order": "none"}, "notes_on_the_results": {"notes": ["Within 1.5 eV of the Fermi level the density of states, per eV and atom and averaged over about 0.1 eV, is highest (2.32) at the lower end of that range. Within 1.5 eV of the Fermi level it is lowest (0.53) at −0.10 eV.", "The remaining notes are on the crystal's structure and ground state.", "Learned potentials relaxed some other structures of this formula and put them higher, and DFT didn't calculate them, so one may still be lower."]}, "run_times": {"this_property": ["Our DFT code, r²SCAN single point with density of states (4 atoms, 1,296 k-points, 7,056-point k-mesh for the density of states): 41 s on 16 vCPUs (AMD EPYC)."]}}